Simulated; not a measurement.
{"formula": "Ba2CaF6", "space_group": "Immm", "property": "point defect", "of": {"defect": "F vacancy", "site": ["F", "4h", 0, 0.278, 0.5]}, "method": {"name": "DD-RSH-CAM supercell at one k-point, with the atoms held where r²SCAN left them after a search in PBEsol, and corrected for its size", "program": "VASP 6.6.1, with our DFT code for the band gap and the permittivities, and pydefect 0.10.1 for the correction", "known_error": "Seven anion vacancies' levels were 0.2 eV from measured ones on average."}, "notes": ["Charges from +1 to −3 were calculated, in a supercell of 72 atoms whose images lie 10.3 Å apart. There, at one mean-value k-point, away from Γ, VASP relaxed twelve defect structures with PBEsol, and then, with r²SCAN, the best at each charge that the defect held. A relaxation stops, often at its first step in the second functional, once it is predicted to gain under 4 meV more in the first or 8 meV in the second, and that gain is counted. One that runs out of steps may have up to 50 meV left. The size correction (after Kumagai and Oba) uses a static permittivity of 7.6 to 11.1 by axis. Of two sites it is on the one that is lowest at a charge of +1, by 0.40 eV in PBEsol. Its other charges were started only there, and on another site its levels may differ.", "Each charge's spin was chosen at a k-point that splits degenerate levels, and in PBEsol unless another came close there, so a higher one may be the true one.", "The remaining notes are on the crystal's structure and ground state.", "The gap of a halide in r²SCAN is typically 25 to 35% too narrow, by our tests."], "caution": "Some of these results are doubtful; see the notes after them.", "structure": {"cell": {"a": 4.219, "b": 5.993, "c": 12.493}, "sites": [["Ba", "4i", 0, 0, 0.3368], ["Ca", "2a", 0, 0, 0], ["F", "4h", 0, 0.278, 0.5], ["F", "8l", 0, 0.2347, 0.1536]], "relaxed_in": "r²SCAN", "starting_structure": "a calculated one from the Alexandria database"}, "values": {"host_band_gap_eV": 12.35, "stable_charges": [1, 0, -1], "further_charges_may_be_stable": true, "transition_levels": [{"charges": "+1/0", "above_valence_band_eV": 10.15, "below_conduction_band_eV": 2.2}, {"charges": "0/-1", "above_valence_band_eV": 11.08, "below_conduction_band_eV": 1.27}]}, "ground_state": {"method": "r²SCAN", "program": "our DFT code", "energy_above_hull_meV_per_atom": 43, "magnetic_order": "none"}, "notes_on_the_results": {"notes": ["VASP then ran DD-RSH-CAM on five of the defect's structures and on the perfect cell, with the atoms held. Those are the states that were stable in r²SCAN or might become so, and the hybrid hasn't tested any other charge. The valence-band top is the perfect cell's highest level, moved by r²SCAN's step from its k-point to the true top, and the gap of 12.4 eV is DD-RSH-CAM's by our DFT code. DD-RSH-CAM's share of exact exchange falls from 100% at short range to 44% at long range, which is the inverse of the crystal's electronic permittivity, and is half way between at 0.3 Å.", "The study in r²SCAN has these doubts. A charge more negative than −1 would be unusual for this defect, and isn't counted. Whether a charge more negative than −1 is stable isn't known, since that turns on an energy that this method can't give. The hybrid ran only on its structures, so a level beside a charge of −2 isn't settled here either.", "As the Fermi level rises through the gap, the defect's charge seems to go from +1 to 0, then −1, then −2, then −3. (+1/0) lies 10.15 eV above the valence-band top and 2.20 eV below the conduction-band bottom. (0/−1) lies 11.08 eV above the valence-band top and 1.27 eV below the conduction-band bottom. (−1/−2) isn't settled, and came out 11.50 eV above the valence-band top and 0.86 eV below the conduction-band bottom. (−2/−3) isn't settled, and came out 11.94 eV above the valence-band top and 0.41 eV below the conduction-band bottom.", "Counting from the valence-band top, the study from r²SCAN's energies, in HSE06's gap of 8.7 eV, has (+1/0) at 7.36 eV; (0/−1) at 8.28 eV; (−1/−2) at 8.54 eV. That puts (+1/0) 1.29 eV, (0/−1) 0.38 eV and (−1/−2) 0.12 eV below HSE06's conduction-band bottom. Not all of that study's levels are settled.", "At a charge of +1, its 2 nearest Ca (at first 2.49 Å away) move about 0.25 Å outwards, its 2 nearest Ba (at first 2.63 Å away) move about 0.1 Å outwards, and its 5 nearest F (at first 2.66 to 2.85 Å away) move about 0.25 Å inwards. At a charge of 0, with one unpaired electron and 58% of the atoms' spin on two Ba, its 2 nearest Ca (at first 2.49 Å away) move about 0.1 Å outwards, its 2 nearest Ba (at first 2.63 Å away) move by under 0.05 Å on average, and its 5 nearest F (at first 2.66 to 2.85 Å away) move by under 0.05 Å on average. At a charge of −1, its 2 nearest Ca (at first 2.49 Å away) move by under 0.05 Å on average, its 2 nearest Ba (at first 2.63 Å away) move about 0.05 Å inwards, and its 5 nearest F (at first 2.66 to 2.85 Å away) move about 0.1 Å outwards. At a charge of −2, with one unpaired electron and 39% of the atoms' spin on two Ba, its 2 nearest Ca (at first 2.49 Å away) move by under 0.05 Å on average, its 2 nearest Ba (at first 2.63 Å away) move about 0.15 Å inwards, and its 5 nearest F (at first 2.66 to 2.85 Å away) move about 0.1 Å outwards. At a charge of −3, with two unpaired electrons and 50% of the atoms' spin on four Ba, its 2 nearest Ca (at first 2.49 Å away) move by under 0.05 Å on average, its 2 nearest Ba (at first 2.63 Å away) move about 0.15 Å inwards, and its 5 nearest F (at first 2.66 to 2.85 Å away) move about 0.15 Å outwards.", "At a charge of −2 or −3 the defect has more electrons than its kind usually holds. The extra electrons may be trapped on the host's atoms beside it, and no run shows whether they would be lower if trapped far away.", "In the study in r²SCAN, the last electron at a charge of −1 is bound hardly more deeply, if at all, than one that traps itself in the perfect crystal, which gains perhaps 0.68 eV with its self-interaction avoided. So it may belong or pass to the host, and that charge may not be stable. In our tests on seven alkali halides, DD-RSH-CAM's gap was within 0.45 eV of the measured one in five, and 0.8 and 1.3 eV too wide in the two fluorides. So this gap may be too wide, and levels may lie nearer one edge or both than is given."]}, "run_times": {"this_property": ["Our DFT code, r²SCAN DFPT permittivity and Born charges with their ground state (9 atoms, 64 k-points, further k-points of its own for the field's response): 10 s on 16 vCPUs (AMD EPYC).", "Our DFT code, RPA@r²SCAN dielectric matrix at one q-point with its ground state (9 atoms, 9 k-points, 659 empty bands, 150 eV screening cutoff): 27 s on 16 vCPUs (Intel Xeon).", "Our DFT code, DD-RSH-CAM single point (9 atoms, 48 k-points): 30 s on 16 vCPUs (Intel Xeon).", "Our DFT code, DD-RSH-CAM's screened stand-in single point with band energies (9 atoms, 48 k-points, bands at 5 k-points): 51 s on 16 vCPUs (Intel Xeon).", "Our DFT code, r²SCAN single point (9 atoms, 64 k-points): 6 s on 4 vCPUs (Intel Xeon).", "Our DFT code, HSE06 single point with band energies (9 atoms, 48 k-points, bands at 5 k-points): 29 s on 16 vCPUs (AMD EPYC).", "Our DFT code, r²SCAN single point with band energies (9 atoms, 135 k-points, bands at 4 k-points): 9 s on 4 vCPUs (Intel Xeon).", "Our DFT code, r²SCAN DFPT Γ-point phonons, permittivity and Born charges with their ground state (9 atoms, 64 k-points, further k-points of its own for the field's response): 17 s on 16 vCPUs (AMD EPYC).", "pydefect, finite-size charge corrections, 18 runs: 2 to 3 s each on 4 vCPUs, summing to 41 s.", "Its runs, timed or not, include those on the perfect crystal, and the semilocal search for the defect's structures."]}}